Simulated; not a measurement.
{"formula": "AuSn2", "space_group": "Pnnm", "property": "plasma frequency and Fermi velocity", "method": {"name": "r²SCAN", "program": "The DFT code and BoltzTraP2 26.3.1", "known_error": "In our tests on 28 metals, its plasma frequencies missed the measured ones by 13% in the median and were mostly too high, most of all in the magnets Fe and FeSn, at 1.7 and 2.6 times the measured."}, "notes": ["BoltzTraP2 interpolated the bands from 585 irreducible k-points. The sums over the Fermi surface are at 300 K, without spin–orbit coupling. The plasma frequency is Drude's, unscreened. All electrons are taken to have one mean free path λ, which isn't calculated. Correlations that make electrons heavier are left out."], "structure": {"cell": {"a": 5.613, "b": 6.979, "c": 3.875}, "sites": [["Au", "2a", 0, 0, 0], ["Sn", "4g", 0.1928, 0.3612, 0]], "relaxed_in": "r²SCAN", "starting_structure": "a calculated one from the Alexandria database"}, "values": {"plasma_frequency_eV": 5.73, "rms_fermi_velocity_1e5_m_per_s": 9.97, "resistivity_times_mean_free_path_1e-16_ohm_m2": 16.1, "lowest_plasma_frequency_eV": 4.18, "highest_plasma_frequency_eV": 6.64, "resistivity_times_mean_free_path_along_best_axis_1e-16_ohm_m2": 11.8, "resistivity_times_mean_free_path_along_worst_axis_1e-16_ohm_m2": 27.1}, "ground_state": {"method": "r²SCAN", "program": "dft", "energy_above_hull_meV_per_atom": 0, "magnetic_order": "none"}, "notes_on_the_results": {"notes": ["The plasma frequency is 6.64 eV along c, 6.07 along a and 4.18 along b, with a root mean square of 5.73. On their own k-mesh, these sums have 0.32 states per eV and atom at the Fermi level.", "The resistivity times λ is 11.8 × 10⁻¹⁶ Ω m² along c, 15.3 along a and 27.1 along b, with a harmonic mean of 16.1."]}, "run_times": {"this_property": ["r²SCAN single point with band energies (6 atoms, 280 k-points, bands at 96 k-points): 13 s on 4 vCPUs (AMD EPYC).", "r²SCAN single point with band energies, 4 runs (6 atoms, 280 k-points): from 8 s (bands at 236 k-points) to 12 s (bands at 585 k-points) on 16 vCPUs (AMD EPYC), summing to 39 s.", "BoltzTraP2, band interpolation and Boltzmann transport, 3 runs (6 atoms, 6 bands): from 12 s (236 irreducible k-points) to 15 s (585 irreducible k-points) on 4 vCPUs (AMD EPYC), summing to 42 s.", "Together these used 14 vCPU-minutes."]}}